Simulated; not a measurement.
{"material": "amorphous SiO₂/largely crystalline HfO₂ with an oxide layer of 75% Ho and 25% Ba", "family": "dipole layers between amorphous silica and largely crystalline hafnia", "design": {"dopant": "Ba", "codopant": "Ho", "share": 75}, "added_cations_1e14_per_cm2": {"Ba": 1.81, "Ho": 5.44}, "method": "Learned potentials made this structure. NEP89 quenched the two films, and PET-MAD relaxed them, and then, with every mass set to 25 u, melted the middle of the stack at 5000 K, held it at 3200 K for 4.5 ps, cooled it to 1400 K in 9 ps and then to 100 K, and relaxed it. r²SCAN in our DFT code at 500 eV (PAW, Γ point, dipole correction) then relaxed it for up to 12 steps, towards 0.12 eV/Å. Atoms tagged 0 stayed where the potentials put them, and those tagged 2 moved as one body. The undoped stacks' and crystalline oxides' values were calculated beforehand in our DFT code, with the same PAW files. A threshold shift is the vacuum step of a blank, which is the same stack with a layer of HfO₂, less this stack's. The learned potential is poor for open 4f shells, so it melted Y in place of Ho, and only the DFT relaxation tells the two apart. There Ho is trivalent, with its 4f electrons held in the core, so their levels are left out of the gap.", "check_against_measurements": "This method missed its check: for six elements, differences between mean shifts were 0.32 V off, where 0.25 was allowed and predicting no change gives 0.44. That supports a large change's direction, and not its size. The other quantities are unchecked. No measured shift was compared for Ba. No measured shift was compared for Ho.", "limits": "There is no silicon channel, gate metal or fixed charge, and the layer was put at the interface by hand. The potentials have no explicit long-range electrostatics. PET-MAD's energies favour large dipoles more than r²SCAN's do, so it probably exaggerates differences between layers. The slab's free faces can set its gap. The melt's height is fixed by an assumed volume for each oxide, which the added thickness mostly repeats.", "note": "This is one small glass. Its step scatters from glass to glass by 0.6 to 1.2 V, depending on the layer, so only the mean of many is a prediction. A state's shares are as our DFT code divides it among the atoms, and another division would give other shares.", "caution": "Some of these results are doubtful; see the notes after them.", "zero_of_the_shifts": "The blank only adds HfO₂ to HfO₂, which should shift nothing, yet its vacuum step lies 0.26 ± 0.05 V from that of the stack with no layer, for an unknown cause. So the zero of these shifts is unsure by about that much, and those from the blank were mostly more negative than the measured ones.", "threshold_shift_of_all_cells_V": {"mean": -0.553, "standard_error": 0.078, "cells": 128, "mean_from_the_stack_with_no_layer": -0.289}, "r2SCAN": {"vacuum_step_hafnia_less_silica_eV": -1.369, "slab_gap_eV": 4.23, "highest_filled_state_shares": {"O": 0.94, "Si": 0.01, "Hf": 0.04, "Ho": 0.02, "Ba": 0.0}, "lowest_empty_state_shares": {"O": 0.46, "Si": 0.01, "Hf": 0.51, "Ho": 0.02, "Ba": 0.0}, "threshold_shift_V": -0.488, "largest_force_left_eV_per_angstrom": 0.114, "dopants": {"Ba": {"effective_coordination_number": 6.51, "oxygen_bond_angstrom": 2.734, "share_of_its_oxygens_on_Si": 0.69, "share_of_its_oxygens_on_Hf": 0.5}, "Ho": {"effective_coordination_number": 4.99, "oxygen_bond_angstrom": 2.225, "share_of_its_oxygens_on_Si": 0.5, "share_of_its_oxygens_on_Hf": 0.62}}, "Si_O_Si_bridges": 39, "oxygens_on_one_Si": 18, "O_O_bonds": 0}, "structure_from_the_learned_potentials": {"cell_angstrom": [10.5, 10.5, 30.0], "elements": "O O Si O Si O O O O O Si Si O O O O O O O Si O O Si O O O O O Si O O O O Si O Si O Si O O Si O O O Si O O O Si O Si Si Si Si Si O O O O O O O O O Si Si Si Si O Si O Si Hf O O O Hf Hf O O O O O O Hf Hf O O O O O O O O O O O O O O O Hf Hf O O Hf Hf O O Hf Hf O O O Hf O O Hf Hf Hf O Hf O O O O O Hf O O Hf Hf O Hf O O O O Hf Hf O O Hf Hf O O Ho O Ba O O Ba O O Ho Ho O O O Ho O Ho Ho", "tags": "0001001101111000001110110011010100000101011001001011111111001111100000001122122121212221211112212222221121111222212211221121211222112111121211121111111111111111111", "positions_angstrom": [[3.497, 2.172, 6.567], [4.709, 10.22, 8.894], [0.591, 2.062, 8.929], [7.375, 2.551, 9.596], [2.102, 1.363, 6.577], [1.678, 7.81, 5.469], [0.75, 4.929, 15.894], [6.902, 7.606, 12.83], [9.574, 1.588, 8.585], [5.762, 2.109, 13.661], [6.024, 3.388, 9.457], [7.993, 6.631, 12.108], [5.263, 3.789, 10.817], [1.025, 2.388, 5.912], [9.637, 4.157, 6.66], [4.038, 8.484, 6.121], [7.383, 0.137, 8.536], [5.687, 0.768, 6.727], [4.405, 8.8, 10.911], [5.467, 5.17, 11.655], [0.001, 5.809, 10.413], [10.448, 8.305, 9.202], [4.328, 10.392, 10.49], [7.061, 5.389, 11.581], [1.365, 6.654, 7.85], [8.922, 6.267, 8.281], [8.494, 7.385, 10.746], [2.316, 7.672, 10.124], [2.509, 8.99, 6.227], [1.201, 7.811, 20.437], [2.26, 10.498, 5.702], [0.629, 0.771, 12.393], [4.19, 7.248, 8.498], [8.236, 1.189, 9.404], [9.948, 6.637, 5.934], [6.011, 10.142, 7.868], [7.526, 5.428, 6.24], [3.924, 7.493, 10.058], [5.747, 3.474, 6.642], [8.043, 10.498, 20.721], [4.978, 2.168, 7.181], [8.764, 0.823, 10.933], [0.839, 2.258, 10.465], [4.911, 2.234, 8.825], [9.001, 5.64, 6.789], [8.824, 0.878, 13.683], [5.216, 6.1, 6.602], [1.629, 1.094, 8.126], [9.553, 1.332, 12.321], [0.963, 3.523, 8.289], [8.019, 1.413, 19.9], [9.603, 6.902, 9.642], [5.403, 0.588, 13.189], [1.808, 1.555, 11.573], [6.849, 8.47, 14.227], [4.525, 6.299, 10.925], [2.407, 7.162, 15.745], [2.398, 2.892, 12.227], [6.573, 4.87, 8.695], [2.074, 9.091, 7.78], [6.419, 9.976, 13.741], [5.367, 0.583, 11.53], [1.766, 5.763, 13.539], [2.866, 0.531, 10.834], [1.974, 5.694, 15.155], [6.244, 4.941, 7.088], [4.938, 7.596, 7.13], [1.471, 7.997, 8.775], [6.199, 8.6, 7.402], [1.042, 6.544, 6.251], [1.518, 5.007, 5.967], [0.704, 3.779, 6.687], [7.934, 3.297, 17.555], [4.303, 2.524, 20.131], [6.323, 6.472, 22.716], [9.823, 3.949, 22.526], [5.98, 3.563, 20.451], [8.072, 5.357, 23.008], [8.068, 9.236, 24.462], [8.332, 7.907, 20.073], [6.322, 3.948, 22.524], [9.205, 4.592, 18.586], [2.822, 6.471, 22.717], [3.149, 8.15, 18.556], [4.572, 5.358, 23.008], [1.071, 0.109, 22.994], [8.075, 6.797, 24.528], [2.637, 0.268, 18.982], [9.821, 1.228, 22.708], [6.656, 1.854, 19.109], [10.358, 7.518, 16.948], [3.744, 2.06, 16.925], [4.541, 4.965, 20.877], [4.57, 9.237, 24.465], [4.572, 6.796, 24.531], [1.026, 5.096, 20.897], [6.319, 9.2, 22.512], [4.57, 3.983, 24.477], [9.822, 6.474, 22.706], [4.57, 1.541, 24.522], [9.822, 9.203, 22.51], [6.323, 7.946, 24.098], [7.591, 6.203, 19.112], [4.632, 9.932, 20.722], [2.822, 9.198, 22.512], [9.873, 4.027, 20.433], [0.799, 1.062, 19.01], [0.084, 9.645, 18.591], [6.541, 4.396, 18.68], [1.071, 5.357, 23.007], [9.822, 7.945, 24.093], [1.073, 3.983, 24.479], [1.071, 1.54, 24.524], [2.564, 4.286, 18.44], [2.822, 7.946, 24.099], [2.821, 1.224, 22.706], [8.134, 2.691, 20.877], [2.113, 3.386, 16.72], [9.822, 2.69, 24.106], [6.322, 2.69, 24.104], [0.985, 10.39, 20.903], [2.723, 9.184, 20.272], [8.07, 3.983, 24.48], [5.868, 7.203, 19.532], [2.82, 3.947, 22.523], [7.429, 6.838, 17.274], [0.84, 1.96, 17.279], [4.57, 0.108, 22.992], [1.067, 6.796, 24.528], [6.321, 1.224, 22.71], [10.107, 8.825, 20.401], [2.755, 3.954, 20.326], [8.071, 1.541, 24.526], [1.566, 8.323, 17.208], [0.956, 2.66, 20.227], [8.149, 5.244, 20.912], [6.29, 9.663, 18.523], [1.07, 9.236, 24.464], [3.056, 0.568, 15.639], [8.072, 0.111, 22.993], [5.635, 7.888, 15.123], [1.516, 9.869, 15.986], [6.452, 8.921, 20.316], [2.822, 2.69, 24.102], [9.467, 2.98, 12.509], [8.269, 8.35, 14.941], [3.785, 3.333, 13.794], [9.12, 6.018, 13.113], [3.758, 7.665, 13.424], [8.119, 4.331, 15.871], [7.682, 1.826, 16.258], [9.337, 10.348, 16.12], [2.228, 2.279, 14.923], [4.341, 9.958, 16.689], [7.82, 2.738, 14.306], [0.304, 4.73, 12.187], [3.909, 0.263, 13.78], [3.258, 4.715, 15.463], [4.899, 5.098, 13.13], [4.726, 0.843, 18.479], [9.166, 1.618, 18.774], [9.015, 6.388, 15.762], [5.304, 8.064, 17.328]]}, "structure_after_r2SCAN": {"cell_angstrom": [10.5, 10.5, 30.0], "elements": "O O Si O Si O O O O O Si Si O O O O O O O Si O O Si O O O O O Si O O O O Si O Si O Si O O Si O O O Si O O O Si O Si Si Si Si Si O O O O O O O O O Si Si Si Si O Si O Si Hf O O O Hf Hf O O O O O O Hf Hf O O O O O O O O O O O O O O O Hf Hf O O Hf Hf O O Hf Hf O O O Hf O O Hf Hf Hf O Hf O O O O O Hf O O Hf Hf O Hf O O O O Hf Hf O O Hf Hf O O Ho O Ba O O Ba O O Ho Ho O O O Ho O Ho Ho", "tags": "0001001101111000001110110011010100000101011001001011111111001111100000001122122121212221211112212222221121111222212211221121211222112111121211121111111111111111111", "positions_angstrom": [[3.497, 2.172, 6.567], [4.709, 10.22, 8.894], [0.591, 2.062, 8.929], [7.376, 2.548, 9.621], [2.102, 1.363, 6.577], [1.678, 7.81, 5.469], [0.648, 4.727, 15.726], [6.83, 7.503, 12.753], [9.574, 1.588, 8.585], [5.727, 1.959, 13.666], [6.022, 3.381, 9.451], [7.951, 6.554, 12.045], [5.223, 3.746, 10.796], [1.025, 2.388, 5.912], [9.637, 4.157, 6.66], [4.038, 8.484, 6.121], [7.383, 0.137, 8.536], [5.687, 0.768, 6.727], [4.419, 8.748, 10.9], [5.424, 5.114, 11.644], [0.01, 5.792, 10.39], [10.448, 8.305, 9.202], [4.334, 10.338, 10.482], [7.017, 5.324, 11.512], [1.365, 6.654, 7.85], [8.922, 6.267, 8.281], [8.483, 7.346, 10.726], [2.31, 7.658, 10.12], [2.509, 8.99, 6.227], [1.036, 7.58, 20.238], [2.26, 10.498, 5.702], [0.648, 0.692, 12.328], [4.19, 7.248, 8.498], [8.236, 1.189, 9.404], [9.948, 6.637, 5.934], [6.011, 10.142, 7.868], [7.526, 5.428, 6.24], [3.912, 7.454, 10.055], [5.747, 3.474, 6.642], [7.893, 10.259, 20.556], [4.978, 2.168, 7.181], [8.773, 0.764, 10.903], [0.85, 2.251, 10.463], [4.911, 2.234, 8.825], [9.001, 5.64, 6.789], [8.839, 0.762, 13.622], [5.216, 6.1, 6.602], [1.629, 1.094, 8.126], [9.576, 1.249, 12.28], [0.963, 3.523, 8.289], [7.857, 1.18, 19.746], [9.611, 6.893, 9.634], [5.394, 0.438, 13.169], [1.831, 1.494, 11.533], [6.79, 8.315, 14.171], [4.462, 6.24, 10.93], [2.352, 6.962, 15.689], [2.49, 2.789, 12.182], [6.573, 4.87, 8.695], [2.074, 9.091, 7.78], [6.444, 9.861, 13.735], [5.386, 0.509, 11.517], [1.716, 5.66, 13.453], [2.86, 0.454, 10.787], [1.901, 5.516, 15.063], [6.244, 4.941, 7.088], [4.938, 7.596, 7.13], [1.471, 7.997, 8.775], [6.199, 8.6, 7.402], [1.042, 6.544, 6.251], [1.518, 5.007, 5.967], [0.704, 3.779, 6.687], [7.811, 3.1, 17.418], [4.146, 2.288, 19.972], [6.162, 6.208, 22.556], [9.662, 3.685, 22.367], [5.835, 3.325, 20.288], [7.912, 5.093, 22.849], [7.908, 8.972, 24.302], [8.189, 7.67, 19.936], [6.162, 3.684, 22.365], [9.08, 4.375, 18.44], [2.662, 6.207, 22.558], [3.065, 7.914, 18.452], [4.411, 5.094, 22.848], [0.91, -0.155, 22.834], [7.915, 6.533, 24.369], [2.483, 0.008, 18.84], [9.661, 0.964, 22.548], [6.501, 1.611, 18.95], [10.316, 7.242, 16.865], [3.597, 1.812, 16.854], [4.396, 4.728, 20.716], [4.409, 8.973, 24.306], [4.412, 6.532, 24.372], [0.861, 4.848, 20.738], [6.159, 8.936, 22.353], [4.41, 3.719, 24.318], [9.662, 6.21, 22.547], [4.41, 1.277, 24.363], [9.662, 8.939, 22.351], [6.162, 7.682, 23.939], [7.465, 5.979, 18.967], [4.488, 9.705, 20.571], [2.662, 8.934, 22.352], [9.729, 3.765, 20.284], [0.664, 0.843, 18.857], [-0.075, 9.444, 18.424], [6.402, 4.174, 18.524], [0.91, 5.093, 22.847], [9.662, 7.681, 23.934], [0.912, 3.719, 24.319], [0.911, 1.276, 24.365], [2.433, 4.084, 18.283], [2.662, 7.682, 23.939], [2.661, 0.96, 22.547], [7.953, 2.438, 20.746], [1.991, 3.163, 16.577], [9.662, 2.426, 23.946], [6.161, 2.426, 23.945], [0.819, 10.153, 20.743], [2.584, 8.94, 20.139], [7.91, 3.719, 24.321], [5.737, 6.96, 19.377], [2.66, 3.683, 22.363], [7.343, 6.632, 17.137], [0.696, 1.753, 17.126], [4.41, -0.156, 22.833], [0.907, 6.532, 24.369], [6.161, 0.96, 22.55], [9.958, 8.606, 20.233], [2.618, 3.731, 20.163], [7.911, 1.277, 24.367], [1.472, 8.138, 17.109], [0.828, 2.421, 20.078], [7.987, 4.983, 20.752], [6.134, 9.422, 18.39], [0.91, 8.972, 24.305], [2.959, 0.353, 15.523], [7.911, -0.153, 22.833], [5.563, 7.749, 15.048], [1.404, 9.653, 15.838], [6.315, 8.671, 20.17], [2.661, 2.426, 23.943], [9.469, 2.891, 12.488], [8.213, 8.128, 14.865], [3.813, 3.203, 13.759], [9.074, 5.917, 13.042], [3.643, 7.574, 13.379], [8.032, 4.147, 15.751], [7.61, 1.638, 16.118], [9.226, 10.148, 16.005], [2.206, 2.09, 14.786], [4.176, 9.701, 16.597], [7.788, 2.583, 14.209], [0.232, 4.684, 12.146], [3.9, 0.043, 13.706], [3.171, 4.526, 15.384], [4.876, 5.005, 13.124], [4.562, 0.58, 18.384], [9.037, 1.426, 18.66], [8.931, 6.188, 15.669], [5.162, 7.834, 17.228]]}, "notes_on_the_results": {"known_limit": "Where our DFT code holds a lanthanide's 4f shell in the core, it uses pslibrary's PAW files with an added f projector. That projector was set by agreement with VASP, so a repeat in VASP isn't wholly independent. "}, "run_times": ["melt and quench of 2 cells with the learned potential PET-MAD, 64 runs (163 atoms): 2,783 to 5,676 s each on 4 vCPUs (AMD EPYC, Intel Xeon).", "r²SCAN relaxation in our DFT code, 128 runs (163 atoms): 131 to 1,271 s each on 16 vCPUs (AMD EPYC, Intel Xeon).", "HSE06 single point in our DFT code, 4 runs (163 atoms): 660 to 1,453 s each on 16 vCPUs (Intel Xeon)."]}